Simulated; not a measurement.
{"formula": "LaPdZn3", "space_group": "P6_3/mmc", "property": "Bader charges", "method": {"name": "r²SCAN, with Bader's analysis of the density", "program": "our DFT code", "known_error": "In our tests on over 100 crystals, our DFT code's and VASP's mean charges of an element differed by 0.01 e in the median, and by about 0.3 e at most, in perchlorates, where our DFT code's match a calculation with all the electrons."}, "notes": ["A Bader charge is not an oxidation state: in a salt it's usually smaller, and in an alloy it also counts how the atoms share the space.", "Our own script averages the atoms' charges, and gives any maximum of the density on a bond between two like atoms of a non-metal or metalloid to those atoms.", "Electrons between the atoms, as in an electride, count as an atom's unless the density has a maximum there."], "values": {"mean_charges_e": {"La": 1.35, "Pd": -0.68, "Zn": -0.22}, "mean_basin_volumes_Å3": {"La": 23.3, "Pd": 19.8, "Zn": 18.1}}, "structure": {"cell": {"a": 6.36, "c": 5.547}, "sites": [["La", "2c", "1/3", "2/3", 0.25], ["Pd", "2a", 0, 0, 0], ["Zn", "6h", 0.8066, 0.6132, 0.25]], "relaxed_in": "r²SCAN", "starting_structure": "a calculated one from the Alexandria database"}, "ground_state": {"method": "r²SCAN", "program": "our DFT code", "energy_above_hull_meV_per_atom": 89, "magnetic_order": "none"}, "run_times": {"this_property": ["Our DFT code, r²SCAN single point with Bader charges (10 atoms, 576 k-points): 43 s on 4 vCPUs (Intel Xeon)."]}}